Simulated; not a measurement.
{"formula": "Ba2HfO4", "space_group": "I4/mmm", "property": "point defect", "of": {"defect": "Sm on Ba's site"}, "method": {"name": "HSE06 supercell at one k-point, with the atoms held where r²SCAN left them after a search in PBEsol, and corrected for its size, with the 4f electrons of Sm held in the core, as many as Sm³⁺ has", "program": "VASP 6.6.1, with our DFT code for the band gap and the permittivities, and pydefect 0.10.1 for the correction", "known_error": "This sort of defect wasn't checked systematically, but donors' levels deeper than 0.1 eV were 0.3 eV from measured ones on average, and anion vacancies' 0.5 eV; any level at which the 4f shell of Sm gains or loses an electron is missing, and so is any charge that needs one."}, "notes": ["Charges from +1 to −1 were calculated, in a supercell of 63 atoms whose images lie 11.1 Å apart. There, at one mean-value k-point, away from Γ, VASP relaxed nine defect structures with PBEsol, and then, with r²SCAN, the best at each charge that the defect held. A relaxation stops, often at its first step in the second functional, once it is predicted to gain under 4 meV more in the first or 8 meV in the second, and that gain is counted. One that runs out of steps may have up to 50 meV left. The size correction (after Kumagai and Oba) uses a static permittivity of 19 to 34 by axis.", "The remaining notes are on the crystal's structure and ground state.", "The gap in r²SCAN is typically 20 to 30% too narrow, by our tests."], "caution": "Some of these results are doubtful; see the notes after them.", "values": {"host_band_gap_eV": 4.85, "stable_charges": [1, 0], "further_charges_may_be_stable": true, "transition_levels": [{"charges": "+1/0", "above_valence_band_eV": 4.85, "below_conduction_band_eV": 0.0, "kind": "shallow donor"}]}, "structure": {"cell": {"a": 4.166, "c": 13.482}, "sites": [["Ba", "4e", 0, 0, 0.3524], ["Hf", "2a", 0, 0, 0], ["O", "4c", 0, 0.5, 0], ["O", "4e", 0, 0, 0.1561]], "relaxed_in": "r²SCAN", "starting_structure": "a calculated one from the Materials Project"}, "ground_state": {"method": "r²SCAN", "program": "our DFT code", "energy_above_hull_meV_per_atom": 0, "magnetic_order": "none"}, "notes_on_the_results": {"notes": ["VASP then ran HSE06 on two of the defect's structures and on the perfect cell, with the atoms held. Those are the states that were stable in r²SCAN or might become so, and the hybrid hasn't tested any other charge. The valence-band top is the perfect cell's highest level, moved by r²SCAN's step from its k-point to the true top, and the gap of 4.9 eV is HSE06's by our DFT code. These values leave out spin–orbit coupling, which hardly changes the ground state's gap.", "As the Fermi level rises through the gap, the defect's charge goes from +1 to 0. (+1/0) is shallow: no deeper state of its electron was found, and a hydrogen-like model with a calculated band mass of 0.51 free-electron masses binds it by under 0.01 eV. No negative state was found to be stable in the gap (but no starting structure put a second electron into the first one's distortion).", "Counting from the valence-band top, the study from r²SCAN's energies, in the same gap, has (+1/0) at 4.76 eV. That study's energy at a charge of 0 isn't plain r²SCAN's, whose self-interaction tends to spread a carrier. The trapped electron's energy is taken from its orbital, as calculated in the same structure without that carrier.", "At a charge of +1, it has 9 O at 2.37 to 3.02 Å, where Ba had 9 O at 2.65 to 2.95 Å.", "The 4f electrons of Sm are held in the core, so any band edge, level or trapping that they would bring is left out. At a charge of −1 the extra electrons spread widely from each of the search's usual starting structures that settled in PBEsol, whose conduction band lies too low. So four distorted starting structures were relaxed again at a k-point where that band lies 0.11 eV higher. None gave a settled structure with those electrons localised in the gap. A DX centre isn't ruled out.", "Places off the site weren't searched at a charge of +1, and so small an ion may lie lower at one. Only the nearest neighbours are listed, so longer bonds may be left out.", "A shallow level's depth isn't the hybrid's own, since the model takes its mass and permittivity from the study in r²SCAN. HSE06 often makes so wide a gap too narrow, by a few tenths of an eV or, in the widest, by over 2 eV, so levels may lie further from one edge or both than is given, and one just inside the true gap may be missed."]}, "run_times": {"this_property": ["Our DFT code, r²SCAN single point (7 atoms, 72 k-points): 5 s on 4 vCPUs (AMD EPYC).", "Our DFT code, HSE06 single point with band energies (7 atoms, 75 k-points, bands at 6 k-points): 46 s on 16 vCPUs (AMD EPYC).", "Our DFT code, r²SCAN single point with band energies (7 atoms, 147 k-points, bands at 4 k-points): 6 s on 4 vCPUs (AMD EPYC).", "Our DFT code, r²SCAN DFPT Γ-point phonons, permittivity and Born charges with their ground state (7 atoms, 72 k-points, further k-points of its own for the field's response): 35 s on 4 vCPUs (AMD EPYC).", "pydefect, finite-size charge corrections, 17 runs: 2 to 4 s each on 4 vCPUs, summing to 42 s.", "Its runs, timed or not, include those on the perfect crystal, and the semilocal search for the defect's structures."]}}